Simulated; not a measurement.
{"formula": "C2H10F10N2Np2", "space_group": "C2/c", "property": "effective masses", "method": {"name": "r²SCAN+rVV10 without spin–orbit coupling or phonons, as the bare bands' conductivity masses, averaged over each edge's carriers at 300 K", "program": "The DFT code and BoltzTraP2 26.3.1"}, "notes": ["The layers lie in the bc plane.", "A carrier's mass is the harmonic mean over directions.", "The distance to the next band is the least at one k-point, among the states within 0.1 eV of the edge.", "A density-of-states mass is that of one band with both spins which would hold as many carriers.", "The moments are held in their order, which a real crystal may have lost at 300 K. Another order, even of nearly the same energy, can halve or double a heavy mass.", "Values are capped at 50 mₑ. A heavier mass is only rough, and the interpolation's noise can make it far too light.", "In reality an actinide's 5f bands are much changed by spin–orbit coupling and by correlation, which are left out, so the figures for any edge that is made of them are only a rough guide.", "Coordinates of k are in the reciprocal axes of the conventional cell.", "The remaining notes are on the crystal's structure and ground state.", "A partly filled 5f shell has several states in r²SCAN, and a calculation can end in one that is up to 0.1 eV per atom above the lowest, with another gap and another ranking of the magnetic orders.", "The ground state's moments on neptunium are the spins alone, without the orbital moments that spin–orbit coupling brings. The real moments on neptunium, and their order, may be quite different, or they may vanish.", "r²SCAN puts the filled 5f levels of neptunium too high and the empty ones too low, so the real gap may be much wider than r²SCAN's, as it was by 1.5 to 2 eV in our tests of three dioxides.", "With spin–orbit coupling a gap in r²SCAN+rVV10 is usually too narrow, so it needn't be nearer the real one than the gap without.", "r²SCAN+rVV10 can choose the wrong magnetic order, or give one to a crystal that really has none."], "caution": "Some of these results are doubtful; see the notes after them.", "structure": {"cell": {"a": 15.838, "b": 6.964, "c": 8.74, "beta": 89.89}, "sites": [["N", "8f", 0.0444, 0.2482, 0.4868], ["H", "8f", -0.0011, 0.31, 0.4167], ["H", "8f", 0.0438, 0.1119, 0.8725], ["H", "8f", 0.0617, 0.0158, 0.634], ["H", "8f", 0.0614, 0.3489, 0.5672], ["H", "8f", 0.0972, 0.2177, 0.4223], ["Np", "8f", 0.2197, 0.4157, 0.1674], ["C", "8f", 0.0118, 0.0721, 0.561], ["F", "8f", 0.08, 0.4259, 0.1691], ["F", "8f", 0.1689, 0.1168, 0.2893], ["F", "8f", 0.1757, 0.1787, 0.9977], ["F", "8f", 0.18, 0.2717, 0.7047], ["F", "8f", 0.1976, 0.4515, 0.4279]], "relaxed_in": "r²SCAN+rVV10", "starting_structure": "a measured one from the Crystallography Open Database"}, "values": {"electron_mass_mₑ": 29, "electron_masses_by_direction_mₑ": {"along c": 19, "along b": 20, "along a": "over 50"}, "electron_mass_within_layers_mₑ": 20, "electron_density_of_states_mass_mₑ": 11, "effective_density_of_conduction_states_at_300_K_per_cm3": 8.7e+20, "conduction_bottom_at": "Γ", "distance_to_the_next_conduction_band_of_its_spin_eV": 0.0, "distance_to_the_conduction_bottom_of_the_other_spin_eV": 0.95, "hole_mass_mₑ": 19, "hole_masses_by_direction_mₑ": {"along c": 9.7, "along b": 20, "along a": "over 50"}, "hole_mass_within_layers_mₑ": 13, "hole_density_of_states_mass_mₑ": 10, "effective_density_of_valence_states_at_300_K_per_cm3": 8.4e+20, "valence_top_at": "zone-boundary point k = (1, 0, 0)", "distance_to_the_next_valence_band_of_its_spin_eV": 0.0, "distance_to_the_valence_top_of_the_other_spin_eV": 2.63}, "ground_state": {"method": "r²SCAN+rVV10", "program": "dft", "energy_above_hull_meV_per_atom": 31, "magnetic_order": "ferromagnetic", "kind_of_order_is_decided_in_this_method": false}, "notes_on_the_results": {"notes": ["The conduction band comes within 0.02 eV of its bottom at the zone-boundary point k = (1, 0, 0) too.", "Electrons, whose edge lies at Γ: 18.8 mₑ along c, 20.3 along b and 1200 along a, with a harmonic mean of 29.1. Within the layers the mass runs from 18.8 mₑ along c to 20.3 along b, with a harmonic mean of 19.5. Their band comes within 0.02 eV of that edge at the zone-boundary point k = (1, 0, 0), where the gap counts as direct. Their density-of-states mass, that of one band with both spins which would hold as many carriers as all their valleys do, is 10.7 mₑ. At the edge's own wavevector, the next band of its spin lies 0.07 eV higher. Among the states within 0.1 eV of the edge, that vertical distance falls to zero. The other spin's edge lies about 0.95 eV higher.", "Holes, whose edge lies at the zone-boundary point k = (1, 0, 0): 9.65 mₑ along c, 19.6 along b and 240 along a, with a harmonic mean of 18.9. Within the layers the mass runs from 9.65 mₑ along c to 19.6 along b, with a harmonic mean of 12.9. Their density-of-states mass, that of one band with both spins which would hold as many carriers as all their valleys do, is 10.4 mₑ. At the edge's own wavevector, the next band of its spin lies 0.11 eV lower. Among the states within 0.1 eV of the edge, that vertical distance falls to zero. The other spin's edge lies about 2.63 eV lower.", "The gap of these bands, 1.45 eV, is well under HSE06's, 3.82, so their edges may be other states than the real ones, or have other shapes.", "The remaining notes are on the crystal's structure and ground state.", "The magnetic order is undecided, since the lowest states are too close to rank with confidence."], "on_the_method": {"known_error": "We have no test on magnets or on bands as narrow as its electrons' and holes', whose masses depend strongly on the functional, and whose real carriers often hop as small polarons."}}, "run_times": {"this_property": ["r²SCAN+rVV10 single point with band energies, 8 runs (52 atoms, 100 k-points, spin-polarised): from 2.6 min (bands at 2 k-points) to 4.1 min (bands at 183 k-points) on 16 vCPUs (AMD EPYC), summing to 27 min.", "BoltzTraP2, band interpolation and Boltzmann transport (52 atoms, 24 bands, 313 irreducible k-points): 12 s on 4 vCPUs (AMD EPYC).", "Together these used 7.3 vCPU-hours."]}}